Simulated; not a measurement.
{"formula": "CsRb4KBi2", "space_group": "P-6m2", "property": "relaxed structure and formation energy", "method": {"name": "r²SCAN+rVV10", "program": "dft"}, "notes": ["A learned potential took the relaxation's first steps, and DFT finished it. No distortion of lower symmetry was looked for, except any that an order of spins or orbitals brings, so the crystal may be unstable against one.", "The values with spin–orbit coupling rest on a further run, with no atom moved. All the others leave it out.", "The hull is built from a list of measured and predicted phases of these elements, in the same method. Most of those were relaxed by a learned potential and then loosely by DFT, which in a few left the potential's cell as it was.", "Without spin–orbit coupling, which lowers free atoms of Tl, Pb, Bi and Po, the cohesive energy is too high.", "A label such as Rb1 counts that element's sites, in the structure's order.", "The formation energy is relative to bcc Cs, bcc Rb, bcc K and rhombohedral Bi.", "Our list of phases has no other structure of this formula, so none was compared."], "caution": "Some of these results are doubtful; see the notes after them.", "values": {"formation_energy_eV_per_atom": -0.474, "energy_above_hull_meV_per_atom": 39, "cohesive_energy_eV_per_atom": 1.74, "band_gap_eV": 0.0, "states_at_fermi_level_per_eV_per_atom": null, "unenhanced_sommerfeld_coefficient_mJ_per_K2_per_mol_of_atoms": null, "density_g_per_cm3": 3.82, "volume_Å3_per_atom": 50.58, "magnetic_order": "none", "formation_energy_with_spin_orbit_eV_per_atom": -0.472, "band_gap_with_spin_orbit_eV": 0.0, "states_at_fermi_level_with_spin_orbit_per_eV_per_atom": null, "dimensions_of_bonding": 3, "is_polar": false, "nearest_neighbours_Å": {"Cs–Bi": 3.72, "K–Bi": 3.72, "Rb–Rb": 3.74, "Rb–Bi": 3.75}, "neighbours": {"Cs": "3 Bi at 3.72 Å and 6 Rb at 4.16 Å", "Rb1": "4 Bi (1 at 3.75 and 3 at 4.17 Å), 4 Rb (1 at 3.77 and 3 at 4.17 Å) and 3 K at 4.17 Å", "Rb2": "4 Rb (1 at 3.74 and 3 at 4.17 Å), 4 Bi (1 at 3.77 and 3 at 4.16 Å) and 3 Cs at 4.16 Å", "K": "3 Bi at 3.72 Å and 6 Rb at 4.17 Å", "Bi1": "3 Cs at 3.72 Å and 8 Rb (2 at 3.75 and 6 at 4.16 Å)", "Bi2": "3 K at 3.72 Å and 8 Rb (2 at 3.77 and 6 at 4.17 Å)"}, "lowest_mixture_of_other_formulas": [{"formula": "CsRb2Bi", "space_group": "Fm-3m", "share_of_atoms": 0.5, "formation_energy_eV_per_atom": -0.526, "structure_is_from": "the Materials Project"}, {"formula": "Rb3Bi", "space_group": "Fm-3m", "share_of_atoms": 0.25, "formation_energy_eV_per_atom": -0.48, "structure_is_from": "the Materials Project"}, {"formula": "RbK2Bi", "space_group": "Fm-3m", "share_of_atoms": 0.25, "formation_energy_eV_per_atom": -0.521, "structure_is_from": "the Materials Project"}], "energy_above_that_mixture_meV_per_atom": 39}, "structure": {"cell": {"a": 6.437, "c": 11.275}, "sites": [["Cs", "1a", 0, 0, 0], ["Rb", "2h", "1/3", "2/3", 0.333], ["Rb", "2i", "2/3", "1/3", 0.1658], ["K", "1b", 0, 0, 0.5], ["Bi", "1c", "1/3", "2/3", 0], ["Bi", "1f", "2/3", "1/3", 0.5]], "relaxed_in": "r²SCAN+rVV10", "before_relaxation": {"source": "a calculated one from the Open Quantum Materials Database", "space_group": "P-6m2", "cell": {"a": 6.547, "c": 11.532}, "sites": [["Cs", "1a", 0, 0, 0], ["Rb", "2h", "1/3", "2/3", 0.3317], ["Rb", "2i", "2/3", "1/3", 0.1688], ["K", "1b", 0, 0, 0.5], ["Bi", "1c", "1/3", "2/3", 0], ["Bi", "1f", "2/3", "1/3", 0.5]]}}, "notes_on_the_results": {"notes": ["No moments survive from a start with parallel spins.", "Any gap is under 0.05 eV, as the valence and conduction bands touch or nearly do.", "With spin–orbit coupling it has no gap, as the valence and conduction bands overlap by at least 0.23 eV. Without it there is none, as they touch.", "Its bands, in r²SCAN+rVV10, touch or overlap only slightly, and that functional can close a real gap.", "No value is given for the states at the Fermi level or the Sommerfeld coefficient, since the states vary too steeply with energy there for an average to describe them."], "on_the_method": {"known_error": "On compounds with a large volume per atom in our tests, it missed measured formation enthalpies by 0.06 eV per atom and volumes by 1.7% on average. Its competing phases and elements may have used any of our builds. Put on one zero, their energies agreed within 0.13 meV per atom in nine of ten, but about one magnetic run in fifty ended in another state."}}, "run_times": {"relaxation_and_ground_state": ["The learned potential PET-MAD, first guess at the structure, which DFT may not use (8 atoms): 11 s on 4 vCPUs (Intel Xeon).", "r²SCAN+rVV10 single point, 3 runs (8 atoms): from 30 s (144 k-points, spin-polarised, light settings) to 44 s (144 k-points, light settings) on 4 vCPUs (Intel Xeon), summing to 1.9 min.", "r²SCAN+rVV10 relaxation, 2 runs (8 atoms): 17 s (320 k-points, 3 steps) and 27 s (144 k-points, 5 steps) on 16 vCPUs (Intel Xeon).", "r²SCAN+rVV10 single point with band energies, 2 runs (8 atoms, 144 k-points): 12 s (bands at 64 k-points) and 25 s (bands at 169 k-points) on 16 vCPUs (Intel Xeon).", "r²SCAN+rVV10 single point with band energies, 2 runs (8 atoms, 144 k-points): 26 s (bands at 12 k-points) and 44 s (bands at 30 k-points) on 4 vCPUs (Intel Xeon).", "r²SCAN+rVV10 single point with density of states (8 atoms, 75 k-points, 600-point k-mesh for the density of states): 14 s on 16 vCPUs (Intel Xeon).", "r²SCAN+rVV10+SOC single point with density of states (8 atoms, 75 k-points, 600-point k-mesh for the density of states): 45 s on 16 vCPUs (Intel Xeon).", "r²SCAN+rVV10+SOC single point with band energies (8 atoms, 75 k-points, bands at 9 k-points): 14 s on 16 vCPUs (Intel Xeon).", "Together these used 54 vCPU-minutes."]}}